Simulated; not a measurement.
{"formula": "Ti2TaC2", "space_group": "C2/c", "property": "Bader charges", "method": {"name": "r²SCAN, with Bader's analysis of the density", "program": "our DFT code", "known_error": "In our tests on over 100 crystals, our DFT code's and VASP's mean charges of an element differed by 0.01 e in the median, and by about 0.3 e at most, in perchlorates, where our DFT code's match a calculation with all the electrons."}, "notes": ["A Bader charge is not an oxidation state: in a salt it's usually smaller, and in an alloy it also counts how the atoms share the space.", "Our own script averages the atoms' charges, and gives any maximum of the density on a bond between two like atoms of a non-metal or metalloid to those atoms.", "Electrons between the atoms, as in an electride, count as an atom's unless the density has a maximum there.", "The values leave out spin–orbit coupling."], "structure": {"cell": {"a": 5.321, "b": 9.258, "c": 5.337, "beta": 108.61}, "sites": [["Ti", "4e", 0, 0.0693, 0.25], ["Ti", "4e", 0, 0.7522, 0.25], ["Ta", "4e", 0, 0.4308, 0.25], ["C", "8f", 0.2484, 0.0855, 0.0015]], "relaxed_in": "r²SCAN", "starting_structure": "a calculated one from the Alexandria database"}, "values": {"mean_charges_e": {"Ti": 1.48, "Ta": 1.19, "C": -2.08}, "mean_basin_volumes_Å3": {"Ti": 10.2, "Ta": 16.3, "C": 12.8}}, "ground_state": {"method": "r²SCAN", "program": "our DFT code", "energy_above_hull_meV_per_atom": 71, "magnetic_order": "none"}, "run_times": {"this_property": ["Our DFT code, r²SCAN single point with Bader charges (10 atoms, 768 k-points): 14 s on 16 vCPUs (AMD EPYC)."]}}